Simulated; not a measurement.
{"formula": "LaPa3N6", "space_group": "P2_1/m", "property": "spin–orbit splittings at the band edges", "method": {"name": "r²SCAN with spin–orbit coupling", "program": "dft", "known_error": "In our tests on 11 semiconductors with no atom heavier than tellurium, r²SCAN's split-off energies were typically 5% under the measured ones (in Carrier and Wei, arXiv:cond-mat/0403409), while its gaps are usually too narrow, and its spin splittings have had only one test against measurement (Sakano et al., arXiv:1205.3005)."}, "notes": ["The bands, and so the gap, were made self-consistent with spin–orbit coupling, with no atom moved.", "The crystal has an inversion, which with time reversal keeps every level twofold, so no band's spins are split.", "Coordinates of k are in the reciprocal axes of the conventional cell.", "The remaining notes are on the crystal's structure and ground state.", "Few compounds of Pa have been made, so a missing competing phase is likelier than usual.", "The gap in r²SCAN is typically 20 to 30% too narrow, by our tests."], "values": {"r²SCAN_gap_without_the_coupling_eV": 1.17, "r²SCAN_gap_with_the_coupling_eV": 1.08, "valence_top_at": "near k = (0.03, 0.44, −0.03)", "conduction_bottom_at": "Γ", "valence_spin_splitting_meV": 0, "valence_spin_splitting_coefficient_α_eV_Å": 0, "conduction_spin_splitting_meV": 0, "conduction_spin_splitting_coefficient_α_eV_Å": 0}, "structure": {"cell": {"a": 9.325, "b": 3.596, "c": 9.418, "beta": 105.4}, "sites": [["La", "2e", 0.0723, 0.25, 0.1861], ["Pa", "2e", 0.17, 0.25, 0.5842], ["Pa", "2e", 0.4719, 0.25, 0.3227], ["Pa", "2e", 0.6819, 0.25, 0.0213], ["N", "2e", 0.1277, 0.25, 0.9385], ["N", "2e", 0.4024, 0.25, 0.5468], ["N", "2e", 0.4509, 0.25, 0.0807], ["N", "2e", 0.6919, 0.25, 0.7792], ["N", "2e", 0.7313, 0.25, 0.2812], ["N", "2e", 0.9283, 0.25, 0.5804]], "relaxed_in": "r²SCAN", "starting_structure": "a calculated one from the Alexandria database"}, "ground_state": {"method": "r²SCAN", "program": "dft", "energy_above_hull_meV_per_atom": 0, "magnetic_order": "none"}, "notes_on_the_results": {"notes": ["Without the coupling, neither edge is a threefold level that lies clear of the other bands, so no split-off energy is given."]}, "run_times": {"this_property": ["r²SCAN+SOC single point with band energies (20 atoms, 36 k-points, with a search for the band edges over many further k-points): 90 s on 16 vCPUs (Intel Xeon)."]}}